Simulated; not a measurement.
{"formula": "Ca3Ni8Pd", "space_group": "R-3m", "property": "magnetocrystalline anisotropy and orbital moments", "method": {"name": "r²SCAN with spin–orbit coupling, in the projected form, by second variation, summed by tetrahedra, without the spins' canting", "program": "dft", "known_error": "On 20 ferromagnetic metals in our tests, given their measured structures and orders, it had the measured easy direction for 16 and the anisotropy constant within a factor of two for 10, but another order can reverse its sign. r²SCAN has no unique form for spins that can tilt. On 60 random magnets with small cells, in the DFT code but with smearing, older PAW data and coarser k-meshes, the spin–orbit part in its multicollinear form, which we trust less, differed from the projected form's by a median of 21%, and had the other sign for 6."}, "notes": ["These values belong to the calculated collinear order, which may well not be the real one, and another order would have others.", "The anisotropy field is 2K/M, the magnetic hardness is √(K/μ₀M²), and the bound on the energy product is for a coercivity as large as that field.", "The anisotropy is for 0 K, and includes the dipolar energy. We haven't tested the orbital moments against measurements.", "An element's sites are numbered as they come in the structure.", "The remaining notes are on the crystal's structure and ground state.", "r²SCAN can give a metal moments that are too large, or that the real one lacks, and can choose the wrong order."], "caution": "The crystal's structure or ground state is in some doubt; see the notes after the results.", "values": {"anisotropy_constant_MJ_per_m3": 0.21, "anisotropy_energy_meV_per_magnetic_atom": 0.029, "easy_axis": "c", "direction_is_clear_of_the_k_point_error": true, "anisotropy_field_T": 2.5, "magnetic_hardness_parameter": 2.47, "bound_on_the_energy_product_kJ_per_m3": 8, "spin_magnetisation_T": 0.21, "orbital_moments_μB": {"spins along c": {"Ni1": 0.034, "Ni2": 0.037, "Pd": 0.005}, "spins along a": {"Ni1": 0.041, "Ni2": 0.035, "Pd": 0.004}}}, "structure": {"cell": {"a": 4.956, "c": 24.833}, "sites": [["Ca", "3a", 0, 0, 0], ["Ca", "6c", 0, 0, 0.138], ["Ni", "6c", 0, 0, 0.3327], ["Ni", "18h", 0.1662, 0.8338, 0.256], ["Pd", "3b", 0, 0, 0.5]], "relaxed_in": "r²SCAN", "starting_structure": "a calculated one from the Open Quantum Materials Database"}, "ground_state": {"method": "r²SCAN", "program": "dft", "energy_above_hull_meV_per_atom": 0, "magnetic_order": "ferromagnetic", "kind_of_order_is_decided_in_this_method": false}, "notes_on_the_results": {"notes": ["Spin–orbit coupling is added to the collinear state by second variation. In r²SCAN the spin moments within atomic spheres are Ca1 −0.04, Ca2 −0.05, Ni1 0.52, Ni2 0.48, Pd 0.03 μB.", "The easy axis is c. Spins at right angles to it, along a, cost 0.0286 meV per magnetic atom more, so K = 0.208 MJ/m³, to within about 0.016 from the k-points and how they are summed.", "In meV per magnetic atom, the energy along a less that along c is made of +0.0243 from spin–orbit coupling in second variation with smearing, +0.0045 from removing the smearing and −0.0002 from the dipolar fields between the atoms (without a sample's shape). Half the change in each element's spin–orbit energy is Ca +0.0000, Ni +0.0207, Pd +0.0028. That splits what two elements cause together equally between them, and would add up to the first part if second order were exact.", "Orbital moments are means over a site's atoms, projected on orthogonalised (Löwdin) atomic orbitals, in second variation, and positive where parallel to the atom's spin.", "The dipolar part is summed over the spin density of the run without spin–orbit coupling. It leaves out each atom's field on itself, taking an atom to be all the points that lie nearest to it.", "In its projected form, r²SCAN sees the spin density only along the direction that is being tested, so a tilt of the spins away from that direction has no exchange field. Symmetry lets the spins cant when they lie along some of these directions. The projected form leaves out the energy of that canting, which can exceed the whole anisotropy, and reverse its sign.", "The finest k-mesh has 2,048 points. The directions' energies are summed on it by tetrahedra, which have no smearing but converge more slowly with the k-mesh. The density, the spin and orbital moments and the elements' shares have a Gaussian smearing of 0.1 eV. The PAW data and the cutoff, of 528 eV, are the defaults of the DFT code.", "The remaining notes are on the crystal's structure and ground state.", "The magnetic order is undecided, since the lowest states are too close to rank with confidence."]}, "run_times": {"this_property": ["r²SCAN single point (12 atoms, 256 k-points, spin-polarised): 42 s on 4 vCPUs (Intel Xeon).", "NumPy and SciPy, dipolar sum over the spin density: 10 s on 4 vCPUs (Intel Xeon).", "r²SCAN single point with force-theorem magnetic anisotropy, continued from the converged state (12 atoms, 256 k-points, 2,048-point k-mesh for the non-self-consistent bands, spin-polarised): 6.7 min on 4 vCPUs (Intel Xeon).", "Together these used 30 vCPU-minutes."]}}